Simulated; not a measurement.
{"formula": "KLi3Mn4F12", "space_group": "Im-3", "property": "magnetic ordering temperature, exchange couplings and magnons", "method": {"name": "r²SCAN+U (U = 1.7 eV on Mn) fit to collinear orders' energies, with a classical Monte Carlo", "program": "The DFT code and UppASD 6.0.2", "known_error": "On oxides and fluorides with a U it was mostly too low, and came within a quarter of the measured ordering temperature for 7 of 9 in our first test but only 1 of 11 in a second, where it gave 0.1 to 2 times the measured one, and it was far too high for a ferromagnetic iodide."}, "notes": ["The couplings are from the energies of collinear orders, with the relaxed crystal held. 12 runs were made, in cells of up to 40 atoms. The k-meshes have 18 to 32 points.", "The magnons are from linear spin-wave theory without anisotropy.", "The Curie–Weiss temperature is much rougher than an ordering temperature, and can have the wrong sign where couplings compete.", "A coupling's neighbours are the number of such pairs that an atom of its first site has, on average.", "With the same couplings, quantum spins S would have mean-field and Curie–Weiss temperatures (S + 1)/S times as large as these classical ones.", "With a U the couplings and magnons may still be too strong. Classical spins order too low, which can hide that in the temperature.", "The remaining notes are on the crystal's structure and ground state.", "In our tests on five chlorides and bromides, the gap in r²SCAN with a U was up to 1.5 eV too narrow. We have tested no fluoride, whose gap may be several eV too narrow.", "r²SCAN+U can choose the wrong magnetic order, or give one to a crystal that really has none."], "structure": {"cell": {"a": 7.838}, "sites": [["K", "2a", 0, 0, 0], ["Li", "6b", 0, 0.5, 0.5], ["Mn", "8c", 0.25, 0.25, 0.25], ["F", "24g", 0, 0.1715, 0.3165]], "relaxed_in": "r²SCAN+U (U = 1.7 eV on Mn)", "starting_structure": "a calculated one from the Alexandria database"}, "values": {"neel_temperature_K": 55, "mean_field_temperature_K": 76, "curie_weiss_temperature_K": -75, "model_keeps_the_order": true, "magnon_bandwidth_meV": 7.9, "fastest_magnon_speed_km_per_s": 2.7, "mean_spins_with_what_they_induce_μB": {"Mn": 5.0}, "chief_couplings": [{"pair": "Mn–Mn", "distance_Å": 3.92, "neighbours": 6, "spins": "opposed", "J_meV": -3.26}, {"pair": "Mn–Mn", "distance_Å": 5.54, "neighbours": 6, "spins": "parallel", "J_meV": 0.03}, {"pair": "Mn–Mn", "distance_Å": 5.54, "neighbours": 6, "spins": "parallel", "J_meV": -0.01}, {"pair": "Mn–Mn", "distance_Å": 7.84, "neighbours": 6, "spins": "parallel", "J_meV": -0.01}]}, "ground_state": {"method": "r²SCAN+U", "program": "dft", "energy_above_hull_meV_per_atom": 39, "magnetic_order": "antiferromagnetic"}, "notes_on_the_results": {"notes": ["They are fitted to E = −Σ J e·e over pairs of unit vectors, so a positive J favours parallel spins. There are 6 couplings, out to 7.8 Å, which take in those of longer bonds. Of the couplings, 2 are too small to tell from none, and taken as none. The fit misses the energies by 0.01 meV per spin, where those energies span 20 meV per spin.", "All of one atom's couplings add up to: Mn +19.7 meV. In such a sum each counts as positive where it favours this order. In the model, parallel spins lie 20 meV per spin above this order, with the structure held.", "In the model this order is stable against every small turn, so no spiral, canting or other order lies lower."]}, "run_times": {"this_property": ["r²SCAN+U single point, 4 runs (spin-polarised): from 13 s (20 atoms, 32 k-points) to 27 s (40 atoms, 3×3×3 k-mesh) on 4 vCPUs (Intel Xeon), summing to 83 s.", "r²SCAN+U single point, 8 runs (40 atoms, spin-polarised): from 13 s (3×3×3 k-mesh) to 33 s (18 k-points) on 16 vCPUs, summing to 2.6 min.", "UppASD, classical Heisenberg Monte Carlo temperature scan with the model's ground state and spin waves (8 spins and 96 couplings per cell, supercells of some thousands of spins): 19 s on 16 vCPUs (AMD EPYC).", "Together these used 52 vCPU-minutes."]}}